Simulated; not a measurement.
{"formula": "Ca2Ni2Al", "space_group": "C2/c", "property": "optical response and colour of a metal", "method": {"name": "r²SCAN", "program": "dft", "known_error": "In our tests on 21 metals, its reflectance near 633 nm missed the measured one by 4 percentage points in the median, but by 19 to 28 in copper, TiN and AuAl₂, and in an earlier test by 38 in VN."}, "notes": ["The spectrum is that of independent particles, without local fields or spin–orbit coupling. The free electrons' damping isn't calculated, but taken as 0.1 eV. The transitions between bands are smeared by 0.1 eV, and their lifetimes, which would smooth peaks and dips, are left out.", "A reflectance is a flat surface's at normal incidence, and the colour is that of its mirror reflection in daylight. They and ε are means over polarisations. The film is free-standing and has that mean ε, and the sunlight is AM1.5G. The sphere is far smaller than the wavelength, and a value for a range is a mean over photon energy. The dip is the lowest clear local minimum from 390 to 750 nm, and its place is only rough.", "The lowest plasmon is taken as the first energy at which ε₁ rises through zero with an ε₂ under 2, or under 5 if that zero is sharp. The strongest peak of energy loss can lie far higher. Over 8 eV ε₁ often grazes zero, so the plasmon can be many eV wide, and another zero could have counted. Its energy hasn't been tested against measurement."], "structure": {"cell": {"a": 9.394, "b": 5.651, "c": 7.492, "beta": 101.74}, "sites": [["Ca", "8f", 0.1493, 0.1301, 0.1477], ["Ni", "8f", 0.1316, 0.3642, 0.5033], ["Al", "4e", 0, 0.6064, 0.25]], "relaxed_in": "r²SCAN", "starting_structure": "a calculated one from the Alexandria database"}, "values": {"unscreened_plasma_energy_of_free_electrons_eV": 2.67, "least_unscreened_plasma_energy_over_polarisations_eV": 1.92, "polarisation_of_plasmon_and_onset": "in the direction in which the crystal conducts best", "lowest_plasmon_eV": 11.86, "interband_onset_eV": null, "reflectance_percent": {"450 nm": 52, "550 nm": 59, "633 nm": 62, "650 nm": 63}, "permittivity_at_633_nm": {"ε1": -7.9, "ε2": 17}, "dip_in_reflectance": {"wavelength_nm": 430, "reflectance_percent": 50}, "interband_ε2": {"0.5 eV": 73, "0.75 eV": 52, "1 eV": 42, "1.25 eV": 27, "1.5 eV": 22, "2 eV": 16, "3 eV": 9.4, "5 eV": 3.0}, "plasmonic_quality_−ε1/ε2_at_633_nm": 0.48, "colour_CIELAB": {"L*": 82, "a*": -1, "b*": 6, "C*": 6}, "sunlight_absorbed_by_an_opaque_piece_percent": 38, "daylight_through_a_10_nm_film_percent": 30, "width_of_hyperbolic_range_eV": 0.0, "absorption_of_a_small_sphere_in_water_um2_per_um3": {"400 to 700 nm": 22, "700 to 1350 nm": 5.1}, "mean_interband_ε2_from_800_to_2500_nm": 41}, "ground_state": {"method": "r²SCAN", "program": "dft", "energy_above_hull_meV_per_atom": 35, "magnetic_order": "none"}, "notes_on_the_results": {"notes": ["The free electrons' plasma energy is 2.67 eV (3.6 at 11° from c, 2.1 at 22° from a and 1.9 along b). The plasmon is given for light polarised in the direction in which the crystal conducts best. That polarisation's ε₁ first rises through zero at 5.84 eV, but with an ε₂ of 2.1 that is too damped to count as a plasmon. With such a loss a zero counts only if its width is under a fifth of its energy, and this one's width is 3.44 eV. The lowest zero that is sharp, or has little loss, is the plasmon at 11.86 eV.", "For light polarised in the direction in which the crystal conducts best, the ε₂ of the transitions between bands is already over 1 at 0.3 eV, the lowest energy that is looked at, so no onset is given. A clear window, in which it stays under 1 just above the plasmon, is looked for only where the plasmon lies under 5 eV.", "At 633 nm, by axis, ε is −14 + 14i at 26° from c, −7.0 + 19i at 38° from a and −2.5 + 17i along b. Depending on the polarisation, the reflectance runs from 54 to 71%, a contrast of 17 points.", "Between 0.5 and 5 eV, a small sphere of it in water absorbs with its most prominent peak at 4.88 eV, where its cross-section for each volume is 143 μm² per μm³ and ε is −2.2 + 2.0i for the polarisation that absorbs most. The sphere's plasmon needs ε₁ near −3.5 and a small ε₂.", "From 0.3 eV, the lowest energy that is looked at, to 1.30 eV, ε₁ is negative for one polarisation and positive for another, and that is the widest of several such stretches. But to count as hyperbolic it has to be larger in size than ε₂ in both, and no such range is 0.05 eV wide. Within that stretch it comes nearest at 0.72 eV, where ε is −53 + 77i at 5° from c and 26 + 38i nearly perpendicular to the bc plane."]}, "run_times": {"this_property": ["r²SCAN single point with independent-particle optics (10 atoms, 300 k-points, 150-point k-mesh for the optics, 157 bands, k·p interpolation between the k-points): 5.1 min on 4 vCPUs (Intel Xeon)."]}}